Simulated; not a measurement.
{"formula": "MgCuAu4Al2", "space_group": "R-3m", "property": "optical response and colour of a metal", "method": {"name": "r²SCAN", "program": "dft", "known_error": "In our tests on 21 metals, its reflectance near 633 nm missed the measured one by 4 percentage points in the median, but by 19 to 28 in copper, TiN and AuAl₂, and in an earlier test by 38 in VN."}, "notes": ["The spectrum is that of independent particles, without local fields or spin–orbit coupling. The free electrons' damping isn't calculated, but taken as 0.1 eV. The transitions between bands are smeared by 0.1 eV, and their lifetimes, which would smooth peaks and dips, are left out.", "A reflectance is a flat surface's at normal incidence, and the colour is that of its mirror reflection in daylight. They and ε are means over polarisations. The film is free-standing and has that mean ε, and the sunlight is AM1.5G. The sphere is far smaller than the wavelength, and a value for a range is a mean over photon energy. The dip is the lowest clear local minimum from 390 to 750 nm, and its place is only rough.", "r²SCAN puts the filled d bands of Au too high, so any transitions from them begin too low, in a true metal by some tenths of an eV.", "The lowest plasmon is taken as the first energy at which ε₁ rises through zero with an ε₂ under 2, or under 5 if that zero is sharp. The strongest peak of energy loss can lie far higher. Over 8 eV ε₁ often grazes zero, so the plasmon can be many eV wide, and another zero could have counted. Its energy hasn't been tested against measurement."], "values": {"unscreened_plasma_energy_of_free_electrons_eV": 8.29, "least_unscreened_plasma_energy_over_polarisations_eV": 8.12, "polarisation_of_plasmon_and_onset": "none, as they are those of the mean ε", "lowest_plasmon_eV": 14.93, "interband_onset_eV": null, "reflectance_percent": {"450 nm": 72, "550 nm": 67, "633 nm": 66, "650 nm": 66}, "permittivity_at_633_nm": {"ε1": -11, "ε2": 21}, "dip_in_reflectance": {"wavelength_nm": 680, "reflectance_percent": 66}, "interband_ε2": {"0.5 eV": 46, "0.75 eV": 25, "1 eV": 19, "1.25 eV": 13, "1.5 eV": 13, "2 eV": 20, "3 eV": 8.5, "5 eV": 3.5}, "plasmonic_quality_−ε1/ε2_at_633_nm": 0.52, "colour_CIELAB": {"L*": 86, "a*": 1, "b*": -4, "C*": 4}, "sunlight_absorbed_by_an_opaque_piece_percent": 23, "daylight_through_a_10_nm_film_percent": 20, "width_of_hyperbolic_range_eV": 0.0, "absorption_of_a_small_sphere_in_water_um2_per_um3": {"400 to 700 nm": 13, "700 to 1350 nm": 3.6}, "mean_interband_ε2_from_800_to_2500_nm": 21}, "structure": {"cell": {"a": 4.475, "c": 21.945}, "sites": [["Mg", "3a", 0, 0, 0], ["Cu", "3b", 0, 0, 0.5], ["Au", "6c", 0, 0, 0.1263], ["Au", "6c", 0, 0, 0.3774], ["Al", "6c", 0, 0, 0.2483]], "relaxed_in": "r²SCAN", "starting_structure": "a calculated one from the Alexandria database"}, "ground_state": {"method": "r²SCAN", "program": "dft", "energy_above_hull_meV_per_atom": 38, "magnetic_order": "none"}, "notes_on_the_results": {"notes": ["The free electrons' plasma energy is 8.29 eV (8.4 across c and 8.1 along c). The mean ε₁ first rises through zero at 7.62 eV, but with an ε₂ of 3.3 that is too damped to count as a plasmon. With such a loss a zero counts only if its width is under a fifth of its energy, and this one's width is more than that energy. The lowest zero that is sharp, or has little loss, is the plasmon at 14.93 eV.", "Up to 8 eV, the mean ε₂ of the transitions between bands has a local peak of 20 at 2.0 eV. It is already over 1 at 0.3 eV, the lowest energy that is looked at, so no onset is given. A clear window, in which it stays under 1 just above the plasmon, is looked for only where the plasmon lies under 5 eV.", "Between 0.5 and 5 eV, a small sphere of it in water absorbs with its most prominent peak at 4.60 eV, where its cross-section for each volume is 123 μm² per μm³ and ε is −2.7 + 3.6i. The sphere's plasmon needs ε₁ near −3.5 and a small ε₂.", "From 7.57 eV to 7.71 eV, ε₁ is negative for one polarisation and positive for another. But to count as hyperbolic it has to be larger in size than ε₂ in both, and no such range is 0.05 eV wide. Within that stretch it comes nearest at 7.60 eV, where ε is −0.02 + 3.3i across c and 0.02 + 3.3i along c."]}, "run_times": {"this_property": ["r²SCAN single point with independent-particle optics (8 atoms, 500 k-points, 96 bands, k·p interpolation between the k-points): 67 s on 4 vCPUs (AMD EPYC)."]}}